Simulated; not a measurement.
{"formula": "Cs2C2O4", "space_group": "P2_1/c", "property": "refractive index and optical absorption", "method": {"name": "r²SCAN by independent particles, moved to HSE06's gap, without excitons, local fields, phonons or spin–orbit coupling", "program": "dft", "known_error": "In our tests on 54 crystals with direct gaps over 1.2 eV, it missed the refractive index measured below the gap by 3% on average, while Abbe numbers were about a quarter too high, and absorption near the edge was often only half the measured."}, "notes": ["The remaining notes are on the crystal's structure and ground state.", "The gap in r²SCAN is typically 20 to 30% too narrow, by our tests."], "caution": "The crystal's structure or ground state is in some doubt; see the notes after the results.", "values": {"refractive_index_at_long_wavelengths": 1.6, "electronic_permittivity": 2.55, "refractive_index_at_589_nm": 1.61, "refractive_index_at_589_nm_by_polarisation": {"along b": 1.6, "at 30° from c": 1.61, "at 37° from a": 1.63}, "birefringence_at_long_wavelengths": 0.022, "birefringence_at_589_nm": 0.024, "abbe_number": 55, "onset_of_direct_absorption_at_1_per_μm_eV": 5.99, "onset_above_band_gap_eV": 0.07, "onset_of_direct_absorption_at_10_per_μm_eV": 7.06, "direct_absorption_at_589_nm_per_μm": 0, "efficiency_of_an_ideal_solar_cell_0.5_μm_thick_by_direct_absorption_percent": 0.0}, "structure": {"cell": {"a": 6.587, "b": 10.968, "c": 8.641, "beta": 97.28}, "sites": [["Cs", "4e", 0.2144, 0.2018, 0.0177], ["Cs", "4e", 0.2693, 0.5894, 0.1663], ["C", "4e", 0.1894, 0.5563, 0.7754], ["C", "4e", 0.3343, 0.6085, 0.6671], ["O", "4e", 0.046, 0.625, 0.8052], ["O", "4e", 0.2262, 0.0494, 0.3297], ["O", "4e", 0.2768, 0.6072, 0.5227], ["O", "4e", 0.5002, 0.152, 0.7657]], "relaxed_in": "r²SCAN", "starting_structure": "a measured one from the Crystallography Open Database"}, "ground_state": {"method": "r²SCAN", "program": "dft", "energy_above_hull_meV_per_atom": 19, "magnetic_order": "none"}, "notes_on_the_results": {"notes": ["Every transition is moved up by 1.24 eV, which makes the least direct gap 5.94 eV, as in HSE06. The band gap in HSE06 is 5.91 eV, and without phonons nothing is absorbed between the two.", "The transition across r²SCAN's least direct gap, at Γ, is weak: its Kane energy 2|p|²/m is 0.07 eV, as a mean over polarisations. That is summed over the 2 transitions within about 0.03 eV of the lowest. The first transition at that point whose mean Kane energy is 1 eV or more lies 1.14 eV higher.", "Some polarisation reaches 1 per μm at 5.96 eV, and at 6.18 eV all of them do, a spread of 0.21 eV. The first polarisation lies along b and the last perpendicular to the bc plane, 90° apart.", "Up to 13 eV, the mean ε₂, smoothed, has 5 peaks, of which the lowest in energy and the most prominent are 3.1 at 7.7 eV, 2.6 at 8.1 eV, 1.9 at 10.7 eV and 1.6 at 11.3 eV.", "The onsets share the error of HSE06's gap. In our tests on crystals other than halides to which it gave 4 to 6 eV, HSE06 missed 14 measured band gaps by 0.4 eV on average, nearly always too narrow, and 28 edges of absorption by as much, either way.", "The remaining notes are on the crystal's structure and ground state.", "Learned potentials relaxed some other structures of this formula and put them higher, and DFT didn't calculate them, so one may still be lower."]}, "run_times": {"this_property": ["HSE06 single point with band energies (32 atoms, 12 k-points, bands at 8 k-points): 50 s on 16 vCPUs (AMD EPYC).", "r²SCAN single point with independent-particle optics, 2 runs (32 atoms, 36 k-points): 18 s (1 k-point for the optics, 71 empty bands) and 4.0 min (120 empty bands) on 16 vCPUs (AMD EPYC).", "Together these used 82 vCPU-minutes."]}}